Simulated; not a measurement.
{"formula": "Ba2PdSn2", "space_group": "C2/m", "property": "plasma frequency and Fermi velocity", "method": {"name": "r²SCAN", "program": "The DFT code and BoltzTraP2 26.3.1", "known_error": "In our tests on 28 metals, its plasma frequencies missed the measured ones by 13% in the median and were mostly too high, most of all in the magnets Fe and FeSn, at 1.7 and 2.6 times the measured."}, "notes": ["BoltzTraP2 interpolated the bands from 481 irreducible k-points. The sums over the Fermi surface are at 300 K, without spin–orbit coupling. The plasma frequency is Drude's, unscreened. All electrons are taken to have one mean free path λ, which isn't calculated. Correlations that make electrons heavier are left out."], "structure": {"cell": {"a": 12.444, "b": 4.714, "c": 11.988, "beta": 110.17}, "sites": [["Ba", "4i", 0.0305, 0, 0.1688], ["Ba", "4i", 0.1838, 0, 0.6162], ["Pd", "4i", 0.3374, 0, 0.1749], ["Sn", "4i", 0.2842, 0, 0.9349], ["Sn", "4i", 0.4767, 0, 0.6119]], "relaxed_in": "r²SCAN", "starting_structure": "a calculated one from the Alexandria database"}, "values": {"plasma_frequency_eV": 2.1, "rms_fermi_velocity_1e5_m_per_s": 3.99, "resistivity_times_mean_free_path_1e-16_ohm_m2": 46.6, "lowest_plasma_frequency_eV": 1.0, "highest_plasma_frequency_eV": 3.1, "resistivity_times_mean_free_path_along_best_axis_1e-16_ohm_m2": 21.6, "resistivity_times_mean_free_path_along_worst_axis_1e-16_ohm_m2": 214}, "ground_state": {"method": "r²SCAN", "program": "dft", "energy_above_hull_meV_per_atom": 81, "magnetic_order": "none"}, "notes_on_the_results": {"notes": ["The plasma frequency is 3.10 eV along b, 1.62 at 17° from the normal to the ab plane and 1.00 at 17° from a, with a root mean square of 2.10. On their own k-mesh, these sums have 0.35 states per eV and atom at the Fermi level.", "The resistivity times λ is 21.6 × 10⁻¹⁶ Ω m² along b, 74.4 at 16° from the normal to the ab plane and 214 at 16° from a, with a harmonic mean of 46.6."]}, "run_times": {"this_property": ["r²SCAN single point with band energies, 5 runs (10 atoms, 180 k-points): from 15 s (bands at 69 k-points) to 36 s (bands at 320 k-points) on 16 vCPUs (AMD EPYC), summing to 2.2 min.", "BoltzTraP2, band interpolation and Boltzmann transport, 3 runs (10 atoms, 6 bands): from 2 s (184 irreducible k-points) to 3 s (481 irreducible k-points) on 4 vCPUs, summing to 8 s.", "Together these used 35 vCPU-minutes."]}}